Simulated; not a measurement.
{"formula": "TaRh2Zn", "space_group": "I4/mmm", "property": "plasma frequency and Fermi velocity", "method": {"name": "r²SCAN", "program": "The DFT code and BoltzTraP2 26.3.1", "known_error": "In our tests on 28 metals, its plasma frequencies missed the measured ones by 13% in the median and were mostly too high, most of all in the magnets Fe and FeSn, at 1.7 and 2.6 times the measured."}, "notes": ["BoltzTraP2 interpolated the bands from 288 irreducible k-points. The sums over the Fermi surface are at 300 K, without spin–orbit coupling. The plasma frequency is Drude's, unscreened. All electrons are taken to have one mean free path λ, which isn't calculated. Correlations that make electrons heavier are left out."], "values": {"plasma_frequency_eV": 4.24, "rms_fermi_velocity_1e5_m_per_s": 3.79, "resistivity_times_mean_free_path_1e-16_ohm_m2": 11.5, "lowest_plasma_frequency_eV": 2.26, "highest_plasma_frequency_eV": 4.94, "resistivity_times_mean_free_path_along_best_axis_1e-16_ohm_m2": 8.58, "resistivity_times_mean_free_path_along_worst_axis_1e-16_ohm_m2": 37.3}, "structure": {"cell": {"a": 4.431, "c": 5.942}, "sites": [["Ta", "2a", 0, 0, 0], ["Rh", "4d", 0, 0.5, 0.25], ["Zn", "2b", 0, 0, 0.5]], "relaxed_in": "r²SCAN", "starting_structure": "a calculated one from the Alexandria database"}, "ground_state": {"method": "r²SCAN", "program": "dft", "energy_above_hull_meV_per_atom": 48, "magnetic_order": "none"}, "notes_on_the_results": {"notes": ["The plasma frequency is 4.94 eV in the ab plane and 2.26 along c, with a root mean square of 4.24. On their own k-mesh, these sums have 0.70 states per eV and atom at the Fermi level.", "The resistivity times λ is 8.58 × 10⁻¹⁶ Ω m² in the ab plane and 37.3 along c, with a harmonic mean of 11.5.", "The remaining notes are on the crystal's structure and ground state.", "The crystal's relaxation began in space group Pmmn with 8 atoms in the primitive cell, and ended within 0.03 Å of the higher symmetry of space group I4/mmm.", "The crystal lies 48 meV per atom above another structure of this formula, one from OQMD in space group I4/mmm too, with much the same sites."]}, "run_times": {"this_property": ["r²SCAN single point with band energies, 3 runs (4 atoms, 9×9×9 k-mesh): from 9 s (bands at 126 k-points) to 11 s (bands at 320 k-points) on 4 vCPUs (Intel Xeon), summing to 29 s.", "BoltzTraP2, band interpolation and Boltzmann transport, 2 runs (4 atoms, 4 bands): 6 s (288 irreducible k-points) and 7 s (126 irreducible k-points) on 4 vCPUs (AMD EPYC).", "Together these used 2.8 vCPU-minutes."]}}